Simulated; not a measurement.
{"property": "adsorption energy beyond DFT", "adsorbate": "HfCl4", "adsorbate_name": "hafnium tetrachloride", "adsorbate_formula": "Cl4Hf", "surface": "bare θ-TaN(0001), ending in Ta", "series": ["Adsorption of compounds of Hf on bare θ-TaN(0001), ending in Ta, changing the ligands", "Adsorption of the compounds MCl4 on bare θ-TaN(0001), ending in Ta, changing the central atom M", "Adsorption of HfCl4 on the bare close-packed faces of TiN, TaN and WC, changing the compound"], "definition": "The energy of the slab with one adsorbate, less those of the relaxed clean slab and the free adsorbate, so that a negative one means binding. It has no zero-point, thermal or spin–orbit term.", "slab": "The slab was cut from the bulk crystal, with 7 atomic layers, and Ta outermost on both sides. The lowest 3 are held at the bulk's places. Its cell has 48 Ta and 36 N, and one adsorbate on one side, which is 1.12 per nm².", "structures": "A value beyond DFT is from single points on r²SCAN+rVV10's lattice and structures, and not at its own minimum. The structure with the adsorbate is the lowest found in which it stays whole, from poses that learned potentials proposed. Its Hf is bonded to 3 Ta of the surface; 2 of its Cl are each bonded to 3 Ta of the surface; 1 of its Cl is bonded to 1 Ta of the surface.", "methods": {"RPA": "Exact exchange and the RPA's correlation on PBEsol's orbitals, with PAW, cutoffs of 570 eV for the orbitals and 200 eV for the response, and the DFT code's own corrections for that cutoff and for the mesh. It takes the whole slab, without spin, in a cell 26 Å high, with a shifted 2×2 mesh, and the free adsorbate in a box. The slab has Fermi–Dirac smearing of 0.1 eV.", "the functionals": "Plane-wave PAW DFT, with a dipole correction and Gaussian smearing of 0.2 eV, extrapolated to none. r²SCAN+rVV10 relaxed the slabs at a cutoff of 570 eV with a shifted 2×2 mesh, and their energies are single points with a shifted 3×3 mesh. rev-vdW-DF2 and vdW-DF2 each relaxed the lowest structure and its references again, with no search of its own (so a looser form may be lower in it) and with the slab scaled to its own lattice, at 510 eV (570 for vdW-DF2). The free adsorbate is in a box, at Γ with 0.01 eV of smearing. The DFT code's cutoffs are the middle of a smooth edge, and its single points have its search for lower electronic states. The slab's runs have no spin."}, "known_errors": {"beyond DFT": "This sort of face and adsorbate is unchecked against measurements. In tests of convergence alone, a finer mesh or a higher response cutoff moved the RPA by 0.01 eV (1%) on average.", "the functionals": "Against 5 measured energies of small molecules on RuO₂, IrO₂ and TiN, r²SCAN+rVV10 failed our check. It missed them by 0.47 eV on average (41% of their mean), mostly binding too strongly. The other methods' errors in the energies were 31% in rev-vdW-DF2, 17% in vdW-DF2 and 36% in RPBE. None of those adsorbates had Cl or Hf. Against the RPA on its own structures, on Cu, Ru, Mo and TiN, r²SCAN+rVV10 bound molecules more strongly by 0.42 eV on average (44%, in 38 cases), and atoms and radicals by 0.45 eV (12%, in 17). rev-vdW-DF2 did so by 21% and 13%. In 70 random cases, two searches that were at least as thorough as this one differed by over 0.05 eV in five (by up to 1.2 eV, or about 50%), and in a sixth only one of them found a minimum with the molecule whole. So a lower structure is missed in a few per cent or more. In 25 cases, 1.3 to 2 times the area moved the energy by 0.02 eV on average (1%), and 0.19 at most. On ten metallic faces two more held layers moved CO's and O's energies by 0.06 eV on average (2%), and by 0.13 at most."}, "notes": ["θ-TaN has the structure of WC, and isn't the usual hexagonal phase, ε. Barrier films are mostly cubic or amorphous.", "The energies here count from a higher, metastable form.", "In r²SCAN+rVV10 the search also met a lower product of a reaction, so the whole adsorbate is at best metastable."], "doubts": ["Some of these results are doubtful; see the notes after them."], "adsorption_energy_eV": {"RPA": -3.23, "r²SCAN+rVV10": -3.64, "rev-vdW-DF2": -3.24}, "agreement": "All the methods agree on the sign.", "structure": {"about": "In Å, from the slab's nearest atom, with z along the outward normal.", "cell_ang": [[10.15, 0.0, 0.0], [-5.075, 8.79, 0.0], [0.0, 0.0, 30.0]], "adsorbate": ["Hf 1.23 3.35 2.45", "Cl 1.71 5.86 2.02", "Cl 2.52 1.34 2.74", "Cl -0.08 3.96 4.31", "Cl -0.81 1.45 1.94"], "nearest_atoms_of_the_slab": ["Ta 0.00 0.00 0.00", "Ta -2.53 1.50 0.01", "Ta 0.01 5.87 0.04", "Ta -0.02 2.94 -0.05", "Ta 2.55 7.31 -0.01", "Ta 2.59 4.43 -0.03", "Ta 2.58 1.52 0.09", "N -1.67 0.02 -1.46", "N 0.89 1.49 -1.47", "N -1.71 2.95 -1.49", "N 0.86 4.42 -1.46", "N 0.86 7.36 -1.47", "N 3.42 5.90 -1.49"]}, "notes_on_the_results": {"doubts": ["It counts as whole, but has 1 Hf–Cl bond stretched by over 18%, and so has gone part of the way to a reaction."]}, "run_times": ["the RPA on PBEsol's orbitals, in the DFT code, 2 runs (84 to 89 atoms): 178 to 185 s each on one H200.", "the RPA on PBEsol's orbitals, for the free adsorbate, in the DFT code (5 atoms): 23 s on one H100."]}